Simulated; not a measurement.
{"formula": "CeNi12B6", "space_group": "Cmc2_1", "property": "relaxed structure and formation energy", "method": {"name": "r²SCAN", "program": "dft", "known_error": "On alloys and other crystals with few anions or none in our tests, it missed measured formation enthalpies by 0.05 eV per atom and volumes by 1.5% on average. Its competing phases and elements may have used any of our builds. Put on one zero, their energies agreed within 0.13 meV per atom in nine of ten, but about one magnetic run in fifty ended in another state."}, "notes": ["The hull is built from a list of measured and predicted phases of these elements, in the same method. Most of those were relaxed by a learned potential and then loosely by DFT, which in a few left the potential's cell as it was.", "In our tests the cohesive energies of 22 transition metals missed by 0.4 eV per atom on average, and a compound carries its elements' errors in proportion.", "The states at the Fermi level are averaged over about 0.1 eV.", "A label such as Ni1 counts that element's sites, in the structure's order.", "The formation energy is relative to fcc Ce, ferromagnetic fcc Ni and α-rhombohedral B.", "r²SCAN leaves the 4f electron of trivalent Ce at the Fermi level, which can make an insulator a metal. A partly filled 4f shell has several states in r²SCAN, and a calculation can end in one that is up to 0.1 eV per atom above the lowest.", "r²SCAN can give a metal moments that are too large, or that the real one lacks, and can choose the wrong order.", "The moment on Ce is the spin alone, without the orbital moment, which opposes the spin and is usually larger."], "caution": "Some of these results are doubtful; see the notes after them.", "values": {"formation_energy_eV_per_atom": -0.4, "energy_above_hull_meV_per_atom": 0, "cohesive_energy_eV_per_atom": 5.5, "band_gap_eV": 0.0, "states_at_fermi_level_per_eV_per_atom": 0.54, "unenhanced_sommerfeld_coefficient_mJ_per_K2_per_mol_of_atoms": 1.28, "density_g_per_cm3": 7.9, "volume_Å3_per_atom": 10.06, "magnetic_order": "antiferromagnetic", "kind_of_order_is_decided_in_this_method": false, "net_moment_μB_per_formula_unit": 0.0, "dimensions_of_bonding": 3, "is_polar": true, "nearest_neighbours_Å": {"Ni–B": 1.98, "Ce–Ni": 3.03}, "neighbours": {"Ce": "18 Ni at 3.03 to 3.37 Å and 6 B at 3.03 to 3.28 Å [4 more B at 3.55 to 3.60 Å]", "Ni1": "3 B (2 at 1.99 and 1 at 2.05 Å), 9 Ni at 2.46 to 2.63 Å and 1 Ce at 3.07 Å", "Ni2": "3 B (2 at 2.07 and 1 at 2.17 Å), 9 Ni at 2.47 to 2.59 Å and 1 Ce at 3.07 Å [1 more B at 2.70 Å]", "Ni3": "3 B (1 at 2.03, 1 at 2.07 and 1 at 2.13 Å), 9 Ni at 2.42 to 2.60 Å and 1 Ce at 3.03 Å", "Ni4": "3 B (1 at 2.00, 1 at 2.04 and 1 at 2.09 Å), 8 Ni at 2.42 to 2.68 Å and 2 Ce at 3.15 and 3.37 Å", "Ni5": "4 B at 1.98 to 2.08 Å, 8 Ni at 2.45 to 2.60 Å and 1 Ce at 3.11 Å", "Ni6 and Ni7": "4 B at 2.00 to 2.11 Å, 7 Ni at 2.45 to 2.68 Å and 2 Ce at 3.19 to 3.33 Å [more Ni from 3.29 Å]", "B1, B2, B3 and B4": "7 Ni at 1.98 to 2.17 Å and 1 Ce at 3.03 to 3.28 Å"}, "lowest_mixture_of_other_formulas": [{"formula": "Ni2B", "space_group": "I4/mcm", "share_of_atoms": 0.684, "formation_energy_eV_per_atom": -0.288, "structure_is_from": "the Materials Project"}, {"formula": "CeNi4B", "space_group": "Imma", "share_of_atoms": 0.246, "formation_energy_eV_per_atom": -0.428, "structure_is_by_analogy": true}, {"formula": "CeNiB4", "space_group": "I4/mmm", "share_of_atoms": 0.07, "formation_energy_eV_per_atom": -0.613, "structure_is_from": "the Materials Project"}], "energy_above_that_mixture_meV_per_atom": -54}, "measured": ["Measured at an unlisted temperature: a = 9.586 Å, b = 7.409 Å and c = 11.071 Å (Dopovidi Akademii Nauk Ukrains'koi RSR, Seriya B: Geologichni, Khimichni ta Biologichni Nauki, page 33, 1985; COD 1511575). The relaxed volume is 2.7% smaller. In the measured cell, the relaxed fractional coordinates put the farthest atom 0.31 Å from its measured place. One Ni atom's 3 nearest B in the measured crystal lie at a mean of 2.20 Å, and in the relaxed one the same atoms lie at a mean of 2.08 Å. Either the calculation or the measurement may be at fault, since published coordinates are often much less sure than the cell.", "Measured: volume 10.35 Å³/atom (diffraction)."], "structure": {"cell": {"a": 9.518, "b": 7.331, "c": 10.961}, "sites": [["Ce", "4a", 0, 0.1682, 0.0009], ["Ni", "4a", 0, 0.2227, 0.3997], ["Ni", "4a", 0, 0.4313, 0.5828], ["Ni", "8b", 0.1318, 0.342, 0.2241], ["Ni", "8b", 0.1337, 0.0132, 0.243], ["Ni", "8b", 0.1323, 0.3279, 0.7641], ["Ni", "8b", 0.1816, 0.1882, 0.562], ["Ni", "8b", 0.1911, 0.4649, 0.4318], ["B", "4a", 0, 0.1634, 0.6662], ["B", "4a", 0, 0.5133, 0.8392], ["B", "8b", 0.2059, 0.1916, 0.3773], ["B", "8b", 0.2138, 0.4627, 0.613]], "relaxed_in": "r²SCAN", "before_relaxation": {"source": "a measured one from the Crystallography Open Database", "space_group": "Cmc2_1", "cell": {"a": 9.586, "b": 7.409, "c": 11.071}, "sites": [["Ce", "4a", 0, 0.168, 0], ["Ni", "4a", 0, 0.225, 0.396], ["Ni", "4a", 0, 0.431, 0.583], ["Ni", "8b", 0.131, 0.343, 0.221], ["Ni", "8b", 0.133, 0.015, 0.244], ["Ni", "8b", 0.137, 0.328, 0.765], ["Ni", "8b", 0.18, 0.189, 0.562], ["Ni", "8b", 0.191, 0.462, 0.429], ["B", "4a", 0, 0.174, 0.662], ["B", "4a", 0, 0.488, 0.862], ["B", "8b", 0.21, 0.199, 0.385], ["B", "8b", 0.211, 0.469, 0.611]]}}, "notes_on_the_results": {"notes": ["DFT reaches this structure both by itself and after a learned potential has taken the relaxation's first steps. No distortion of lower symmetry was looked for, except any that an order of spins or orbitals brings, so the crystal may be unstable against one.", "Another structure of this formula, one built by analogy with a form of GdNi₁₂B₆, in space group R-3m, lies 4 meV per atom above the crystal, which counts as a tie, and has nearly the same volume.", "The relaxed crystal is itself among the listed phases, one from the Materials Project, and the Materials Project or the COD lists a sample in its space group.", "The magnetic order is undecided, since the lowest states are too close to rank with confidence."]}, "run_times": {"relaxation_and_ground_state": ["The learned potential PET-OMat, first guess at the structure, which DFT may not use (38 atoms): 11 s on 4 vCPUs (AMD EPYC).", "r²SCAN single point, 5 runs (spin-polarised): from 4.2 min (38 atoms, 32 k-points) to 29 min (76 atoms, 64 k-points, light settings) on 16 vCPUs, summing to 81 min.", "r²SCAN single point (76 atoms, 64 k-points, spin-polarised, light settings): 2.1 h on 32 vCPUs (Intel Xeon).", "r²SCAN relaxation, 2 runs (38 atoms, spin-polarised): 1.8 min (48 k-points, 5 steps) and 4.2 min (108 k-points, 6 steps) on 16 vCPUs (Intel Xeon).", "r²SCAN relaxation (76 atoms, 128 k-points, spin-polarised, 4 steps): 21 min on 32 vCPUs (Intel Xeon).", "r²SCAN single point, with its SCF unconverged (38 atoms, 24 k-points, spin-polarised): 19 min on 4 vCPUs (Intel Xeon).", "r²SCAN single point, with its SCF unconverged (76 atoms, 64 k-points, spin-polarised, light settings): 46 min on 16 vCPUs (Intel Xeon).", "r²SCAN single point, 10 runs: from 34 s (38 atoms, 144 k-points, light settings) to 37 min (76 atoms, 128 k-points, spin-polarised) on 16 vCPUs, summing to 85 min.", "r²SCAN single point with band energies, 3 runs (76 atoms, 128 k-points, spin-polarised): from 26 min to 44 min (both of those: bands at 71 k-points) on 16 vCPUs (Intel Xeon), summing to 1.7 h.", "Together these used 164 vCPU-hours."]}}